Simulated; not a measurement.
{"formula": "Zn5Al3", "space_group": "Cmmm", "property": "orbital make-up of the electronic states", "method": {"name": "r²SCAN, with Löwdin's projections of the states", "program": "our DFT code", "known_error": "In our tests on 61 crystals, our DFT code and VASP agreed within 0.05 eV on a centre and 1 point on a share nine times in ten, but another choice of orbitals often changes a share by 10 to 60% of itself, and typically moves a centre by 0.1 eV, or by 0.3 for an early metal's d and 0.7 for a metal's p."}, "notes": ["Our DFT code projects the states on free atoms' orbitals, made orthogonal by Löwdin's method, and our own script averages over energy, so counts and shares are approximate.", "A shell's centre is the mean energy of the middle 80% of its filled states, over all its element's atoms, and its marks are the means around their 10% and 90% points. Its count includes its share of the bonds, so a formally empty shell has one too.", "In our tests against measurement (in arXiv:1505.05245 and arXiv:2007.11150), r²SCAN put the d states of Zn and Cd 1.6 to 3.2 eV too high.", "Energies are from the Fermi level, and states are counted down to −17 eV. A shell may have gaps between its marks, so its centre is a mean and needn't be a level. Weight in a distant band can pull a mark far out, and the centre too.", "Densities of states are of both spins, and are converged to about 5%, except beside narrow peaks and in dips. Those at the Fermi level are averaged over about 0.1 eV, so beside a steep edge they take in its tail."], "caution": "Some of these results are doubtful; see the notes after them.", "structure": {"cell": {"a": 7.838, "b": 7.854, "c": 3.925}, "sites": [["Zn", "2a", 0, 0, 0], ["Zn", "4e", 0.25, 0.25, 0], ["Zn", "4h", 0.2516, 0, 0.5], ["Al", "2b", 0.5, 0, 0], ["Al", "4j", 0, 0.2453, 0.5]], "relaxed_in": "r²SCAN", "starting_structure": "a calculated one from the Alexandria database"}, "values": {"filled_shells": {"Zn 3d": {"electrons_per_atom": 10.0, "centre_eV": -7.96, "lower_mark_eV": -8.5, "upper_mark_eV": -7.5}, "Al 3p": {"electrons_per_atom": 2.9, "centre_eV": -4.42, "lower_mark_eV": -8.8, "upper_mark_eV": -0.9}}, "states_at_the_fermi_level_per_eV_per_atom": 0.27, "mean_states_per_eV_per_atom_in_ranges_from_the_fermi_level": {"−1.5 to 0 eV": 0.29, "−0.3 to 0 eV": 0.28, "0 to 0.3 eV": 0.29, "0 to 1.5 eV": 0.31}, "shares_at_the_fermi_level_percent": {"Al 3p": 41, "Zn 3d": 3, "the rest": 57}, "states_at_the_fermi_level_per_eV_per_atom_of_its_element": {"Zn 3d": 0.011, "Al 3p": 0.3}}, "ground_state": {"method": "r²SCAN", "program": "our DFT code", "energy_above_hull_meV_per_atom": 42, "magnetic_order": "none"}, "notes_on_the_results": {"notes": ["Within 1.5 eV of the Fermi level the density of states, per eV and atom and averaged over about 0.1 eV, is highest (0.36) at +1.20 eV. Within 1.5 eV of the Fermi level it is lowest (0.27) at the Fermi level.", "The rest of the states lies in shells that aren't named, such as most elements' outer s, or in no orbital, as between the atoms. At the Fermi level it is so large that the named shells are a poor description. Most metals' empty p shells aren't projected on, so their neighbours' counts and shares take in part of that weight."]}, "run_times": {"this_property": ["Our DFT code, r²SCAN single point with density of states (8 atoms, 441 k-points, 2,448-point k-mesh for the density of states): 14 s on 16 vCPUs (AMD EPYC)."]}}